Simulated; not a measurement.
{"series": "Co(CO)3(NO)* → Co(CO)2(NO)* + CO*, on the clean faces of conductors", "what_changes": "the face", "about": "These values are gathered from the members' own records, and the series may have further members that aren't given here. A pair of members is compared in the methods that have both. The methods disagree on it if two put it in opposite orders, each by more than any stated margin, and it's otherwise too close to tell if one is within that margin. Signs are counted likewise. A percentage is null where the mean size is within the margin. Agreement between methods doesn't show that they're right.", "quantities": [{"quantity": "the reaction's energy, in eV", "methods_and_checks": ["Plane-wave PAW DFT. rev-vdW-DF2 made the structures and vibrations, from starts that learned potentials proposed, and r²SCAN+rVV10, optB88-vdW and RPBE are single points on those structures. optB88-vdW is close kin to rev-vdW-DF2, so their agreement shows little, and RPBE has no dispersion, so it binds large fragments too weakly. A star marks what is adsorbed. Each fragment is alone in its cell on a clean face, where a film that grows is crowded and rough. Energies are electronic, with no zero-point energy unless they say so. Against 9 binding energies of H, O and small molecules on Ru, Rh and Ir, derived from measurements, the mean absolute error was 0.33 eV (29% of the mean size) in rev-vdW-DF2, 0.49 (43%) in r²SCAN+rVV10, 0.33 (29%) in optB88-vdW and 0.29 (25%) in RPBE. In rev-vdW-DF2, all of them were too strong. RPBE's error is mostly that of NH₃ and two alkanes, which it binds too weakly or not at all. In rev-vdW-DF2, 7 differences between them of over 0.2 eV (0.61 on average) were 25% off, and 100% had the right sign. So rev-vdW-DF2 missed our pass mark (0.2 eV and 25%, with differences under 50% off and 85% right in sign). Trends between faces are barely tested. No measured case had a halogen, a precursor or a large ligand, or was on Mo or a compound. In all 26 whole reactions that were checked against tabulated enthalpies (of metal halides, carbonyls and RuO₄), all four methods put the way from the gaseous precursor to the film too far uphill, by a mean 1.6 to 1.9 eV a molecule (47% to 57% of the mean size). Their spread doesn't show this error, and how it's shared among the steps is unknown."], "members": [{"member": "Co(0001)", "note": "Co(CO)3(NO)* has a ligand that touches its Co only by another atom than the usual N, which is 2.54 Å away. Co(CO)2(NO)* has a ligand that touches its Co only by another atom than the usual N, which is 2.62 Å away.", "rev-vdW-DF2": -0.18, "r²SCAN+rVV10": -0.28, "optB88-vdW": -0.17, "RPBE": -0.13}, {"member": "CoAl(110)", "rev-vdW-DF2": -1.44, "r²SCAN+rVV10": -1.58, "optB88-vdW": -1.28, "RPBE": -1.84}, {"member": "CoSi(100)", "note": "Co(CO)3(NO)* has a pose 0.45 eV lower in rev-vdW-DF2 that counts as broken, though its Co–C distance is only 2.57 Å, so its energy depends on where a bond is taken to end.", "rev-vdW-DF2": -2.05, "r²SCAN+rVV10": -2.02, "optB88-vdW": -1.99, "RPBE": -2.31}, {"member": "CoSi₂(110)", "note": "Co(CO)3(NO)* has a ligand that touches its Co only by another atom than the usual N, which is 2.76 Å away. Co(CO)3(NO)* is 0.16 eV higher in rev-vdW-DF2 in the lowest pose found with no bond past the usual limit.", "rev-vdW-DF2": -0.66, "r²SCAN+rVV10": -0.7, "optB88-vdW": -0.73, "RPBE": -0.7}], "agreement": {"margin": 0.05, "all methods but RPBE": {"on_each_member's_sign": {"agree": 4, "disagree": 0}, "on_each_pair's_order": {"agree": 6, "disagree": 0}}, "all methods": {"on_each_member's_sign": {"agree": 4, "disagree": 0}, "on_each_pair's_order": {"agree": 6, "disagree": 0}}, "r²SCAN+rVV10 against rev-vdW-DF2": {"on_each_member's_sign": {"agree": 4, "disagree": 0}, "on_each_pair's_order": {"agree": 6, "disagree": 0}, "mean_difference": -0.0625, "mean_absolute_difference_as_percent_of_the_mean_size": 7.2, "mean_absolute_difference_in_changes_between_members_as_percent_of_their_mean_size": 8.9}, "optB88-vdW against rev-vdW-DF2": {"on_each_member's_sign": {"agree": 4, "disagree": 0}, "on_each_pair's_order": {"agree": 6, "disagree": 0}, "mean_difference": 0.04, "mean_absolute_difference_as_percent_of_the_mean_size": 6.9, "mean_absolute_difference_in_changes_between_members_as_percent_of_their_mean_size": 11.6}, "RPBE against rev-vdW-DF2": {"on_each_member's_sign": {"agree": 4, "disagree": 0}, "on_each_pair's_order": {"agree": 6, "disagree": 0}, "mean_difference": -0.163, "mean_absolute_difference_as_percent_of_the_mean_size": 17.3, "mean_absolute_difference_in_changes_between_members_as_percent_of_their_mean_size": 24.6}}}, {"quantity": "the barrier, as the rise from the reactants to the highest of them, the top and the products, in eV", "methods_and_checks": ["Plane-wave PAW DFT. rev-vdW-DF2 made the structures and vibrations, from starts that learned potentials proposed, and r²SCAN+rVV10, optB88-vdW and RPBE are single points on those structures. optB88-vdW is close kin to rev-vdW-DF2, so their agreement shows little, and RPBE has no dispersion, so it binds large fragments too weakly. A star marks what is adsorbed. Each fragment is alone in its cell on a clean face, where a film that grows is crowded and rough. Energies are electronic, with no zero-point energy unless they say so. Against 15 barriers of small molecules on Ru, Rh, Ir and NiAl, derived from measurements (three are those of functionals that match molecular beams, one of them RPBE), the mean absolute error was 0.41 eV (46% of the mean size) in rev-vdW-DF2, 0.50 (55%) in r²SCAN+rVV10, 0.35 (39%) in optB88-vdW and 0.16 (18%) in RPBE. On average rev-vdW-DF2 put the 7 from the gas 0.56 eV (77%) too low, the 5 splittings on the surface 0.29 eV (31%) too low and the 3 recombinations 0.28 eV (22%) too high. In rev-vdW-DF2, 29 differences between them of over 0.2 eV (0.87 on average) were 58% off, and 86% had the right sign. So rev-vdW-DF2 missed our pass mark (0.2 eV and 25%, with differences under 50% off and 85% right in sign). RPBE met it. Trends between faces are barely tested. No measured case had a halogen, a precursor or a large ligand, or was on Mo or a silicide. In all 26 whole reactions that were checked against tabulated enthalpies (of metal halides, carbonyls and RuO₄), all four methods put the way from the gaseous precursor to the film too far uphill, by a mean 1.6 to 1.9 eV a molecule (47% to 57% of the mean size). Their spread doesn't show this error, and how it's shared among the steps is unknown."]}]}